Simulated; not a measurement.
{"formula": "TlAgBe2Cl6", "space_group": "C2/c", "property": "Bader charges", "method": {"name": "r²SCAN, with Bader's analysis of the density", "program": "our DFT code", "known_error": "In our tests on over 100 crystals, our DFT code's and VASP's mean charges of an element differed by 0.01 e in the median, and by about 0.3 e at most, in perchlorates, where our DFT code's match a calculation with all the electrons."}, "notes": ["Sites are numbered by element in the order of the structure's list, and are given only where an element's atoms differ by 0.05 e or more.", "A Bader charge is not an oxidation state: in a salt it's usually smaller, and in an alloy it also counts how the atoms share the space.", "Our own script averages the atoms' charges, and gives any maximum of the density on a bond between two like atoms of a non-metal or metalloid to those atoms.", "The values leave out spin–orbit coupling.", "The remaining notes are on the crystal's structure and ground state.", "r²SCAN puts Cu's and Ag's filled d levels too high, so such a compound's gap is typically 1 to 2 eV too narrow, and can close.", "With spin–orbit coupling a gap in r²SCAN is usually too narrow, so it needn't be nearer the real one than the gap without."], "values": {"mean_charges_e": {"Tl": 0.79, "Ag": 0.64, "Be": 1.73, "Cl": -0.81}, "charges_of_unlike_sites_e": {"Cl1": -0.78, "Cl2": -0.86, "Cl3": -0.8}, "mean_basin_volumes_Å3": {"Tl": 30.5, "Ag": 20.1, "Be": 1.9, "Cl": 29.6}}, "structure": {"cell": {"a": 12.531, "b": 11.703, "c": 6.547, "beta": 104.92}, "sites": [["Tl", "4e", 0, 0.2008, 0.25], ["Ag", "4e", 0, 0.6245, 0.25], ["Be", "8f", 0.2178, 0.0829, 0.7712], ["Cl", "8f", 0.1195, 0.4311, 0.1522], ["Cl", "8f", 0.1467, 0.0237, 0.009], ["Cl", "8f", 0.1663, 0.2423, 0.7017]], "relaxed_in": "r²SCAN", "starting_structure": "a calculated one from the Alexandria database"}, "ground_state": {"method": "r²SCAN", "program": "our DFT code", "energy_above_hull_meV_per_atom": 24, "magnetic_order": "none"}, "run_times": {"this_property": ["Our DFT code, r²SCAN single point with Bader charges (20 atoms, 90 k-points): 40 s on 16 vCPUs (Intel Xeon)."]}}